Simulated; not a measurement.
{"formula": "MgHgSe2", "space_group": "Pna2_1", "property": "band gap under pressure", "method": {"name": "r²SCAN+rVV10, from cells of slightly less and more volume with the shape and atoms relaxed, at 0 K", "program": "dft", "known_error": "In our tests of r²SCAN on nine mostly stiff crystals without moments, the gap's dE/d ln V was on average 1.0 eV from the measured one and its dE/dP 7 meV per GPa, though a soft crystal's error per GPa can be many times that."}, "notes": ["The slopes leave out spin–orbit coupling, which can change them.", "The remaining notes are on the crystal's structure and ground state.", "The gap in r²SCAN+rVV10 is typically 20 to 30% too narrow, by our tests."], "structure": {"cell": {"a": 7.405, "b": 8.5, "c": 6.979}, "sites": [["Mg", "4a", 0.084, 0.1243, 0], ["Hg", "4a", 0.0863, 0.6238, 0.0024], ["Se", "4a", 0.0766, 0.119, 0.3673], ["Se", "4a", 0.0884, 0.6323, 0.3841]], "relaxed_in": "r²SCAN+rVV10", "starting_structure": "a calculated one from the Alexandria database"}, "values": {"gap_slope_with_pressure_meV_per_GPa": 54.6, "gap_slope_with_log_volume_eV": -2.8, "least_direct_gap_slope_with_log_volume_eV": -2.8, "hydrostatic_bulk_modulus_GPa": 51.4}, "ground_state": {"method": "r²SCAN+rVV10", "program": "dft", "energy_above_hull_meV_per_atom": 37, "band_gap_eV": 1.28, "band_gap_with_spin_orbit_eV": 1.18, "magnetic_order": "none"}, "notes_on_the_results": {"notes": ["With 2% less and more volume (steps of 0.02 in ln V), and the shape and atoms relaxed, the pressure changes by +1.07 and −0.98 GPa, which is a bulk modulus of 51.4 GPa. Each 1% of volume changes a by 0.34%, b by 0.37% and c by 0.29%.", "The r²SCAN+rVV10 gap changes by +57 meV when squeezed and by −56 meV when stretched, so dE/d ln V is −2.80 eV and dE/dP is 54.6 meV per GPa.", "The gap stays direct, so the least direct gap has nearly the same slope."]}, "run_times": {"this_property": ["r²SCAN+rVV10 relaxation in a fixed cell, 6 runs (16 atoms, 96 k-points): from 15 s (1 step) to 1.9 min (5 steps) on 16 vCPUs, summing to 4.0 min.", "r²SCAN+rVV10 single point with band energies, 3 runs (16 atoms, 24 k-points, bands at 30 k-points): 8 to 11 s each on 16 vCPUs (AMD EPYC), summing to 29 s.", "Together these used 73 vCPU-minutes."]}}